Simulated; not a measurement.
{"fragment": "iPr-amd", "formula": "C8H17N2", "abbreviations": {"iPr-amd": "N,N'-diisopropylacetamidinate, C8H17N2"}, "face": "NiAl(100)", "about": "Part of a network of reactions for the thermal atomic layer deposition of NiAl on itself. The slab was cut from the crystal at rev-vdW-DF2's lattice (a = 2.881 Å), and is 8.6 Å thick, with its lowest 57% of atoms held and Al outermost. In rev-vdW-DF2 its surface energy is 26% above that of the lowest face that was tried, (110), at chemical potentials midway between those of the film's equilibria with its two neighbouring solids. In rev-vdW-DF2's tests of this slab with Cl, CO and an adatom, a finer k-mesh than the energies' moved an energy of adsorption by up to 0.02 eV (1.4%), a wider cell (where the site was the same) by 0.007 eV (0.4%), and more held layers by 0.03 eV (1.9%), where the percentages are of those energies' mean size.", "method": "Plane-wave PAW DFT. rev-vdW-DF2 made the structures and vibrations, from starts that learned potentials proposed, and r²SCAN+rVV10, optB88-vdW and RPBE are single points on those structures. optB88-vdW is close kin to rev-vdW-DF2, so their agreement shows little, and RPBE has no dispersion, so it binds large fragments too weakly. A star marks what is adsorbed. Each fragment is alone in its cell on a clean face, where a film that grows is crowded and rough. Energies are electronic, with no zero-point energy unless they say so. The slab is Al72Ni54, with its lowest 72 atoms held, in a cell of 1.49 nm² by 27.5 Å, with a dipole correction. Its k-mesh is 2×2 shifted for structures and 3×3 shifted for energies, which are extrapolated from a Gaussian smearing of 0.2 eV. Each energy had a search for lower electronic states. rev-vdW-DF2's also tested for a magnet, and the other methods have spin only where it found one. Free molecules and solids were relaxed in rev-vdW-DF2 too, in cells and meshes of their own, and each method has one cutoff for them and the slab. Atoms count as bonded within 1.22 times the sum of their covalent radii plus 0.1 Å, and hollows of different stacking aren't told apart. Wavenumbers are with the slab held still, so by the reduced mass the stretch of a bond to one of its atoms is too low, by up to about half where that atom is much the lighter.", "search": "The learned potential PET-MAD relaxed 112 starts, which were made by docking it at random sites. It then tried 96 changes to the lowest. Another learned potential relaxed 144 more starts. DFT relaxed 4 of the proposed structures.", "known_errors": ["Against 9 binding energies of H, O and small molecules on Ru, Rh and Ir, derived from measurements, the mean absolute error was 0.33 eV (29% of the mean size) in rev-vdW-DF2, 0.49 (43%) in r²SCAN+rVV10, 0.33 (29%) in optB88-vdW and 0.29 (25%) in RPBE. In rev-vdW-DF2, all of them were too strong. RPBE's error is mostly that of NH₃ and two alkanes, which it binds too weakly or not at all. In rev-vdW-DF2, 7 differences between them of over 0.2 eV (0.61 on average) were 25% off, and 100% had the right sign. So rev-vdW-DF2 missed our pass mark (0.2 eV and 25%, with differences under 50% off and 85% right in sign). Trends between faces are barely tested. No measured case had a halogen, a precursor or a large ligand, or was on Mo or a compound.", "A random 75 early fragments were searched again, about three times as hard and from another seed. In rev-vdW-DF2 that found a state over 0.1 eV lower (3% of a mean formation energy) in 6 of them, by at most 0.8 eV. The larger ones among them had had about 50 to 65 starts on PET-MAD, where later ones have 112."], "formation_energy_eV": {"reaction": "8 CH4(g) + 2 NH3(g) → iPr-amd* + 10.5 H2(g)", "rev-vdW-DF2": 3.96, "r²SCAN+rVV10": 4.7, "optB88-vdW": 3.72, "RPBE": 7.09, "range": "3.37 eV, 69% of their mean size (0.98 eV without RPBE)", "signs": "agree"}, "in_rev-vdW-DF2": {"bonded": "N to 1 Al (×2)", "bonds_to_the_slab_Å": {"N6–Al(s)": [1.95], "N17–Al(s)": [1.95]}, "own_bonds_Å": {"C1–C5": 1.51, "C5–N6": 1.34, "N6–C7": 1.49, "C7–C9": 1.53, "C7–C13": 1.53, "C5–N17": 1.34, "N17–C18": 1.49, "C18–C20": 1.53, "C18–C24": 1.53}, "bader_charge_e": -1.09, "bader_charges_e": {"C1": 0.02, "C5": 1.01, "N6": -1.36, "C7": 0.32, "C9": 0.02, "C13": 0.02, "N17": -1.36, "C18": 0.32, "C20": 0.02, "C24": 0.02}, "work_function_eV": {"clean": 4.24, "with_it": 3.36}, "largest_move_of_a_slab_atom_Å": 0.13, "poses_and_their_eV_above_it_on_the_structures_mesh": [["N to 1 Al (×2)", 0.0], ["C to 1 Al; N to 1 Al; N to 2 Al", 0.09], ["C to 1 Al; N to 2 Al (×2)", 0.1], ["C to 1 Al; N to 2 Al (×2)", 0.16]], "structure_Å": "C1 0.00 0.00 4.20; H2 -0.92 -0.33 4.68; H3 0.31 0.93 4.68; H4 0.78 -0.75 4.40; C5 -0.15 0.15 2.71; N6 0.63 1.03 2.05; C7 1.54 1.96 2.77; H8 2.06 2.48 1.93; C9 2.68 1.32 3.57; H10 3.49 2.06 3.67; H11 2.39 1.01 4.58; H12 3.08 0.45 3.03; C13 0.82 3.10 3.49; H14 0.29 2.79 4.41; H15 0.08 3.57 2.82; H16 1.55 3.87 3.77; N17 -1.02 -0.64 2.05; C18 -1.92 -1.59 2.77; H19 -2.42 -2.13 1.93; C20 -3.08 -0.91 3.50; H21 -2.79 -0.38 4.42; H22 -3.83 -1.67 3.78; H23 -3.57 -0.18 2.83; C24 -1.24 -2.71 3.56; H25 -1.94 -3.55 3.65; H26 -0.93 -2.42 4.57; H27 -0.35 -3.08 3.02; Al(s) 0.75 1.22 0.11; Al(s) -1.22 -0.76 0.12"}, "run_times": ["a search for a fragment's poses with the learned potential PET-MAD (153 atoms): 2,016 s on 16 vCPUs (Intel Xeon).", "relaxations with a learned potential, and not DFT (153 atoms): 38 s on one shared H100.", "rev-vdW-DF2 relaxation of a slab, 5 runs (126 to 153 atoms): 69 to 699 s each on 16 vCPUs (AMD EPYC, Intel Xeon).", "rev-vdW-DF2 single point on a slab, with a search for lower electronic states, 3 runs (126 to 153 atoms): 41 to 1,313 s each on 16 vCPUs (AMD EPYC, Intel Xeon).", "r²SCAN+rVV10 single point on a slab, with a search for lower electronic states, 2 runs (126 to 153 atoms): 311 to 647 s each on 16 vCPUs (Intel Xeon).", "optB88-vdW single point on a slab, with a search for lower electronic states, 2 runs (126 to 153 atoms): 95 to 259 s each on 16 vCPUs (Intel Xeon).", "RPBE single point on a slab, with a search for lower electronic states, 2 runs (126 to 153 atoms): 161 to 196 s each on 16 vCPUs (Intel Xeon).", "a run of the DFT code that needed more memory (153 atoms): 970 s on 16 vCPUs (Intel Xeon).", "rev-vdW-DF2 single point on a slab, with a search for lower electronic states (153 atoms): 511 s on 32 vCPUs (AMD EPYC).", "rev-vdW-DF2 force constants of an adsorbate by finite differences in the DFT code, 5 runs (153 atoms): 1,115 to 2,189 s each on 16 vCPUs (AMD EPYC, Intel Xeon)."]}